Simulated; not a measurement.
{"formula": "IrPCl2", "space_group": "P3m1", "property": "orbital make-up of the electronic states", "method": {"name": "r²SCAN+rVV10, with Löwdin's projections of the states", "program": "our DFT code", "known_error": "In our tests on 61 crystals, our DFT code and VASP agreed within 0.05 eV on a centre and 1 point on a share nine times in ten, but another choice of orbitals often changes a share by 10 to 60% of itself, and typically moves a centre by 0.1 eV, or by 0.3 for an early metal's d and 0.7 for a metal's p."}, "notes": ["Our DFT code projects the states on free atoms' orbitals, made orthogonal by Löwdin's method, and our own script averages over energy, so counts and shares are approximate.", "A shell's centre is the mean energy of the middle 80% of its filled states, over all its element's atoms, and its marks are the means around their 10% and 90% points. Its count includes its share of the bonds, so a formally empty shell has one too.", "Energies are from the valence-band top, and states are counted down to −12 eV, or −17 for P 3p and Cl 3p. A shell may have gaps between its marks, so its centre is a mean and needn't be a level. Weight in a distant band can pull a mark far out, and the centre too.", "The shares of the highest filled and the lowest empty state are means over any states that are degenerate with them. Those within 0.3 eV can differ, since a flatter band nearby can outweigh that state.", "The rest of the states lies in shells that aren't named, such as most elements' outer s, or in no orbital, as between the atoms. Most metals' empty p shells aren't projected on, so their neighbours' counts and shares take in part of that weight.", "These states are calculated without spin–orbit coupling, which would split Ir 5d.", "The remaining notes are on the crystal's structure and ground state.", "In our tests on compounds of Rh, Ir, Pd, Pt or Au with oxygen or a halogen, the gap in r²SCAN+rVV10 was typically 30 to 50% narrower than HSE06's, which may itself be too wide.", "With spin–orbit coupling a gap in r²SCAN+rVV10 is usually too narrow, so it needn't be nearer the real one than the gap without."], "structure": {"cell": {"a": 3.486, "c": 7.612}, "sites": [["Ir", "1a", 0, 0, 0], ["P", "1b", "1/3", "2/3", 0.1333], ["Cl", "1b", "1/3", "2/3", 0.3989], ["Cl", "1c", "2/3", "1/3", 0.7853]], "relaxed_in": "r²SCAN+rVV10", "starting_structure": "a calculated one from the Alexandria database"}, "values": {"filled_shells": {"Ir 5d": {"electrons_per_atom": 7.9, "centre_eV": -1.89, "lower_mark_eV": -5.0, "upper_mark_eV": -0.1}, "P 3p": {"electrons_per_atom": 3.0, "centre_eV": null, "lower_mark_eV": null, "upper_mark_eV": -1.2}, "Cl 3p": {"electrons_per_atom": 5.3, "centre_eV": -2.87, "lower_mark_eV": -5.3, "upper_mark_eV": -0.6}}, "shares_within_0.3_eV_of_the_valence_band_top_percent": {"Ir 5d": 68, "Cl 3p": 26, "P 3p": 3, "the rest": 3}, "shares_within_0.3_eV_of_the_conduction_band_bottom_percent": {"Ir 5d": 53, "Cl 3p": 18, "P 3p": 5, "the rest": 23}, "shares_of_the_highest_filled_state_percent": {"Ir 5d": 66, "Cl 3p": 25, "P 3p": 4, "the rest": 4}, "shares_of_the_lowest_empty_state_percent": {"Ir 5d": 57, "Cl 3p": 15, "P 3p": 1, "the rest": 27}}, "ground_state": {"method": "r²SCAN+rVV10", "program": "our DFT code", "energy_above_hull_meV_per_atom": 0, "magnetic_order": "none"}, "notes_on_the_results": {"notes": ["Part of P 3p lies far down, among the s bands, which pull its lower mark down to −8.9 eV, and can pull its centre too, which comes out at −4.22 eV, so neither is given as a value."]}, "run_times": {"this_property": ["Our DFT code, r²SCAN+rVV10 single point with density of states (4 atoms, 256 k-points, 2,592-point k-mesh for the density of states): 23 s on 4 vCPUs (Intel Xeon)."]}}